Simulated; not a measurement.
{"material": "amorphous Si oxynitride with 90% N", "nominal_atomic_percent": {"N": 52.17, "O": 5.8, "Si": 42.03}, "how_its_cells_were_made": "The learned potential PET-MAD-S 1.6 cooled 6 melts of about 100 atoms (starting temperature 3800 to 4100 K) at 83 to 91 K/ps, with its pressure corrected to DFT's, to 45% of their starting temperature, and then to 300 K in a few ps. VASP, in r²SCAN+rVV10 without spin, then relaxed each glass's atoms and volume at 0 K. Springs kept the hot anions from pairing. So fast a quench leaves more disorder than a real glass has, and the composition may really crystallise or unmix.", "cell": "Number 4 of 6. One cell's values scatter about the glass's.", "atoms_in_the_cell": {"N": 54, "O": 5, "Si": 43}, "structure": {"method": "A learned potential's quench, last relaxed in r²SCAN+rVV10 by our DFT code.", "cubic_cell_side_angstrom": 10.416, "positions_angstrom": {"N": [[3.22, 6.54, 7.12], [5.56, 2.04, 0.47], [6.66, 2.92, 5.9], [3.12, 5.49, 2.8], [5.85, 5.87, 2.07], [1.32, 0.52, 1.32], [5.31, 4.93, 7.26], [7.9, 8.33, 8.38], [3.28, 8.4, 2.96], [0.87, 7.07, 1.89], [1.47, 7.42, 4.67], [9.56, 6.48, 4.46], [7.39, 8.45, 5.57], [7.56, 5.77, 6.15], [7.17, 2.08, 2.83], [5.59, 9.78, 9.3], [10.32, 7.55, 9.63], [1.7, 2.62, 4.61], [7.56, 4.01, 0.89], [5.08, 6.31, 4.88], [1.39, 10.27, 4.23], [2.91, 2.65, 2.19], [5.65, 2.12, 8.36], [1.94, 4.44, 0.49], [5.33, 0.51, 6.54], [1.52, 3.66, 8.07], [9.15, 2.38, 7.41], [7.49, 4.64, 3.67], [8.17, 9.78, 3.04], [7.7, 0.32, 7.57], [5.93, 6.8, 9.71], [5.38, 7.97, 7.21], [3.08, 1.85, 9.68], [5.89, 8.53, 1.54], [8.96, 6.19, 1.83], [3.67, 1.21, 4.71], [8.0, 0.71, 5.04], [4.47, 4.46, 9.78], [8.36, 2.08, 10.05], [8.75, 8.63, 0.66], [1.61, 0.86, 7.03], [10.03, 8.87, 6.54], [3.58, 6.91, 0.66], [1.9, 5.87, 9.03], [4.11, 0.1, 1.37], [3.4, 9.14, 5.67], [0.6, 4.45, 2.96], [1.97, 8.64, 8.0], [9.97, 1.75, 3.27], [0.5, 6.29, 7.03], [4.85, 3.68, 3.88], [7.28, 4.47, 8.64], [10.01, 10.26, 8.85], [5.54, 9.76, 3.94]], "O": [[9.83, 4.48, 9.75], [2.82, 4.64, 5.84], [7.05, 0.27, 0.92], [3.56, 2.57, 7.0], [9.49, 3.83, 5.09]], "Si": [[9.19, 8.8, 9.44], [2.33, 2.16, 8.04], [8.33, 9.08, 6.9], [8.43, 1.07, 3.43], [2.0, 1.08, 5.33], [7.51, 5.25, 2.04], [5.1, 2.21, 6.76], [7.19, 9.68, 4.43], [4.63, 9.33, 2.49], [0.82, 0.66, 2.84], [6.04, 0.45, 8.07], [2.78, 1.26, 1.01], [6.32, 7.1, 5.91], [10.34, 6.07, 2.97], [6.19, 8.19, 8.71], [5.31, 7.01, 0.89], [8.95, 1.24, 8.65], [5.74, 5.24, 8.94], [0.17, 7.29, 5.65], [2.6, 7.05, 2.13], [2.11, 4.2, 2.13], [7.51, 9.25, 1.58], [7.17, 2.3, 1.02], [3.39, 2.63, 3.84], [3.13, 5.48, 10.21], [3.46, 8.16, 7.08], [9.88, 7.31, 0.87], [2.31, 8.76, 4.37], [0.19, 3.21, 4.05], [6.92, 4.43, 6.97], [4.63, 2.71, 9.67], [5.46, 0.3, 0.37], [8.56, 5.22, 4.88], [1.93, 5.25, 7.16], [8.02, 1.69, 6.41], [4.55, 10.29, 5.22], [8.35, 3.81, 9.8], [0.99, 4.43, 9.5], [0.76, 9.83, 7.57], [1.04, 7.21, 8.43], [6.53, 3.24, 3.97], [4.77, 5.4, 3.37], [4.15, 5.56, 6.15]]}}, "density": {"method": "The volume that VASP's r²SCAN+rVV10 gave after the learned potential's quench.", "known_error": "It was 4% from the measured density (root mean square) in 45 oxide glasses and dense films.", "g_per_cm3": 3.0}, "thermal_conductivity": {"method": "Calculated by the harmonic theory of Allen and Feldman, in r²SCAN+rVV10 without spin, by our plane-wave PAW DFT code. That relaxed the cell's atoms again at its volume, to 0.003 eV/Å, and found its force constants by perturbation theory, at 500 eV and Γ. They were interpolated to 4×4×4 wavevectors, with the long-ranged forces of the Born charges. A mode's diffusivity sums its couplings to the others by the heat flux, and we gave that sum's delta function a Gaussian's standard deviation of 1.8 meV, which is four spacings of the lower half of the modes. The modes have Bose–Einstein statistics, and the structure is frozen at every temperature. Anharmonicity, the long free paths of sound waves, any electrons' heat and a film's interfaces are left out.", "known_error": "It usually reads low, and it failed its check on films. For about 55 bulk oxide glasses at room temperature, it gave a median 0.8 of the measured value, and 0.65 to 1.1 for eight in ten. About a quarter of those were measured as diffusivities, which we multiplied by our own heat capacities. For 19 oxide and nitride films the median was 0.8 too, but that range was 0.5 to 1.6, and it predicted the changes between one laboratory's films no better than assuming none. In–Zn and In–Ga–Zn oxides read 0.45 to 0.75, and no oxide of Hf or Zr could be checked. Other temperatures are nearly unchecked, and the cold values can be much lower still, as Si₃N₄'s was at 100 K.", "cautions": ["Some of these results are doubtful; see the notes after them."], "at_300_k_w_per_m_k": 1.37, "along_x_y_and_z_at_300_k_w_per_m_k": [1.32, 1.36, 1.43], "by_temperature_w_per_m_k": {"100 K": 0.488, "150 K": 0.8, "200 K": 1.04, "250 K": 1.23, "300 K": 1.37, "400 K": 1.56, "500 K": 1.67, "600 K": 1.75}, "notes_on_the_results": {"cautions": ["In this cell, halving or doubling the Gaussian changes the value at 100 K by 18%."]}}, "dielectric_response": {"method": "Perturbation theory in r²SCAN+rVV10 by our DFT code, on a shifted 2×2×2 mesh, with the ions' part from the harmonic modes at Γ. One soft mode can dominate that part in a cell.", "known_error": "These weren't themselves checked against measurements. In 356 oxide cells both constants were a median 2% above those of a method in VASP, whose static constant erred by about 25% against measured oxides. That one was 1.6 to 1.8 times too high for five of nine films with much La or Zr, and only 0.4 to 0.6 of the four highest measured constants, those of Nb₂O₅, SrTa₂O₆, LaLuO₃ and a bismuth borate.", "electronic_dielectric_constant": 4.02, "static_dielectric_constant": 8.28, "mean_born_charges_e": {"N": -2.42, "O": -2.04, "Si": 3.28}}, "run_times": ["r²SCAN+rVV10 relaxation, perturbation theory with a field and Allen–Feldman sums in our DFT code (102 atoms): 329 s on 16 vCPUs (AMD EPYC)."]}